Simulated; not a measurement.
{"formula": "MnInGaS4", "space_group": "R3m", "property": "lattice thermal conductivity", "of": {"temperature_K": 300}, "method": {"name": "the phonons' Boltzmann equation with three-phonon, four-phonon and isotope scattering but none by electrons or spins, and wave-like tunnelling between branches, on forces from r²SCAN+rVV10", "program": "The DFT code, phono3py 4.13 and FourPhonon 1.3, with our own scripts for the force constants", "known_error": "In our test on six metals, against the lattice's part in published calculations that have the electrons' scattering, three came within 15% and three were about 2 to 4 times too high, and four carbides and nitrides that we checked for their high values were 4 to 9 times too high."}, "notes": ["The crystal is taken as perfectly ordered, and any mixing of its elements on one kind of site, as in a solid solution, would usually lower the conductivity, and greatly if their masses differ widely.", "The conductivity is a mean over directions, for the perfect lattice as it is at 0 K, whether or not that survives to this temperature.", "The force constants were fitted to the forces in 86 randomly displaced supercells, without the long-range forces of Born charges, which need a gap.", "Across weak bonds the value is the least sure: in three layered crystals, other random supercells moved it by 11 to 24%, and the ratio of the best direction to the worst by up to 37%.", "The strongest bonds set the cubic forces' share, which says little of a loosely held atom.", "The carriers' medians are weighted by the heat that each mode carries, and that of the free path needn't be the product of the other two. These medians follow whichever modes still carry the heat, so more scattering can raise them.", "The carriers' speed along a direction is only its part that way, and the figures that name no direction are of the mean.", "Branches are counted from the lowest at each wavevector.", "The phonons' mesh has 1,521 wavevectors, and a listed mode's share of the heat is that of all its equivalent wavevectors together. The modes nearest Γ also stand for the longer waves that the mesh misses, so their shares, and those of the lowest frequencies, depend on the mesh.", "Tunnelling between branches is in the conductivity, and is left out of the shares of the heat and of the medians.", "The grains' walls are taken to scatter every phonon. The values by axis within one grain include tunnelling.", "An element's sites are numbered in the order in which the structure lists them.", "The heat capacity and the diffusivity too are the vibrations' alone.", "The supercells' electrons are smeared by 0.2 eV, which weakens any anomaly that comes from the Fermi surface.", "Wavevectors q are in the reciprocal axes of the conventional cell.", "The remaining notes are on the crystal's structure and ground state.", "A non-collinear magnetic order, of which none was calculated, may be lower.", "r²SCAN+rVV10 can give a metal moments that are too large, or that the real one lacks, and can choose the wrong order."], "caution": "Some of these results are doubtful; see the notes after them.", "structure": {"cell": {"a": 3.801, "c": 36.214}, "sites": [["Mn", "3a", 0, 0, 0], ["In", "3a", 0, 0, 0.228], ["Ga", "3a", 0, 0, 0.4564], ["S", "3a", 0, 0, 0.1001], ["S", "3a", 0, 0, 0.3543], ["S", "3a", 0, 0, 0.5191], ["S", "3a", 0, 0, 0.9311]], "relaxed_in": "r²SCAN+rVV10", "starting_structure": "a calculated one from the Open Quantum Materials Database"}, "values": {"conductivity_W_per_m_K": 4.7, "conductivity_by_axis_W_per_m_K": {"a": 6.3, "b": 6.3, "c": 1.5}, "isotopically_pure_conductivity_W_per_m_K": 4.7, "conductivity_in_100_nm_grains_W_per_m_K": 3.1, "conductivity_by_axis_within_one_100_nm_grain_W_per_m_K": {"a": 4.3, "b": 4.3, "c": 0.73}, "frequency_below_which_heat_is_carried_in_100_nm_grains_cm-1": {"50%": 65, "90%": 120}, "percent_of_heat_by_the_lowest_three_branches_in_100_nm_grains": 46, "lattice_thermal_diffusivity_mm2_per_s": 2.7, "isochoric_heat_capacity_MJ_per_m3_K": 1.75, "heat_carriers": {"median_free_path_nm": 34, "median_speed_km_per_s": 2.1, "median_lifetime_ps": 15, "percent_of_heat_capacity_that_carries_half_the_heat": 1.8}, "heat_carriers_along_the_best_direction": {"median_speed_km_per_s": 1.7, "median_lifetime_ps": 13, "percent_of_heat_capacity_that_carries_half_the_heat": 1.3}, "heat_carriers_along_the_worst_direction": {"median_speed_km_per_s": 1.4, "median_lifetime_ps": 52, "percent_of_heat_capacity_that_carries_half_the_heat": 0.1}, "frequency_below_which_heat_is_carried_cm-1": {"50%": 52, "90%": 110}, "percent_of_heat_by_frequency_cm-1": {"0 to 20": 13, "20 to 40": 24, "40 to 60": 19, "60 to 80": 18, "80 to 100": 10, "100 to 120": 8, "120 to 140": 2, "over 140": 5}, "percent_of_heat_by_branch": {"1": 12, "2": 26, "3": 19, "4": 7, "5": 9, "6": 9, "7 to 21": 18}, "modes_that_carry_the_most_heat": [{"branch": 3, "at": "q = (1/13, 0, 0)", "equivalent_wavevectors": 6, "frequency_cm-1": 37, "speed_km_per_s": 4.5, "lifetime_ps": 32, "percent_of_heat": 3.5}, {"branch": 1, "at": "q = (1/13, 0, 0)", "equivalent_wavevectors": 6, "frequency_cm-1": 16, "speed_km_per_s": 2.1, "lifetime_ps": 110, "percent_of_heat": 2.6}, {"branch": 3, "at": "q = (1/13, 0, 1/3)", "equivalent_wavevectors": 6, "frequency_cm-1": 38, "speed_km_per_s": 4.5, "lifetime_ps": 29, "percent_of_heat": 2.6}, {"branch": 2, "at": "q = (1/13, 0, 0)", "equivalent_wavevectors": 6, "frequency_cm-1": 19, "speed_km_per_s": 2.4, "lifetime_ps": 82, "percent_of_heat": 2.5}, {"branch": 3, "at": "q = (0, 1/13, 1/3)", "equivalent_wavevectors": 6, "frequency_cm-1": 39, "speed_km_per_s": 4.4, "lifetime_ps": 27, "percent_of_heat": 2.5}, {"branch": 2, "at": "q = (1/13, 0, 1/3)", "equivalent_wavevectors": 6, "frequency_cm-1": 21, "speed_km_per_s": 2.4, "lifetime_ps": 76, "percent_of_heat": 2.0}, {"branch": 2, "at": "q = (0, 1/13, 1/3)", "equivalent_wavevectors": 6, "frequency_cm-1": 20, "speed_km_per_s": 2.3, "lifetime_ps": 71, "percent_of_heat": 1.7}, {"branch": 3, "at": "q = (1/13, 0, 2/3)", "equivalent_wavevectors": 6, "frequency_cm-1": 41, "speed_km_per_s": 4.0, "lifetime_ps": 21, "percent_of_heat": 1.2}], "heat_capacity_weighted_anharmonic_linewidth_percent_of_frequency": 2.3, "cubic_forces_at_classical_thermal_displacements_percent_of_harmonic": 21, "four_phonon_percent_of_heat_carrying_phonons_scattering": 12, "tunnelling_percent_of_conductivity": 2}, "ground_state": {"method": "r²SCAN+rVV10", "program": "dft", "energy_above_hull_meV_per_atom": 89, "magnetic_order": "antiferromagnetic"}, "notes_on_the_results": {"notes": ["The forces are those of the antiferromagnetic state that was calculated, at 0 K. Its spins then have less symmetry than the crystal, so the fit averages the force constants over their domains, and misses the harmonic forces by 2.6%. Heat that the spins carry is left out, and so is their scattering of phonons. That scattering would lower the lattice's part, above all where the spins are disordered.", "In r²SCAN+rVV10 the crystal has no gap, or one of under 0.1 eV. Heat that electrons carry, which is most of a good metal's, is left out, and so is their scattering of phonons. In our test, InAs, InSb and black phosphorus, whose calculated gaps are under 0.1 eV, came within 13% of their measured conductivities. Cu, TiC and θ-TaN came within 15% of the lattice's part in published calculations that have that scattering, but W was 4 times as high. Al was about 2 to 3.5 times as high as published even without it. TiN, HfN, TaC and NbC, which were checked for their high values, were 4 to 9 times as high as published lattice parts.", "The conductivity would be 17% higher without four-phonon scattering, and 4% lower in the relaxation-time approximation.", "Our own correction for the longest sound waves, which phono3py's mesh samples poorly, gives 8% of the conductivity.", "By the fitted force constants, the lowest optical mode at Γ is 46 cm⁻¹, moving the atoms mostly perpendicular to c, with 41% of its kinetic energy on Mn, 32% on S (23% on S2) and 26% on In; and the lowest mode of the waves that double the cell, at q = (0, 0, 3/2), is 22 cm⁻¹, moving the atoms mostly perpendicular to c, with 48% of its kinetic energy on In, 33% on S (12% on S3 and 12% on S4) and 16% on Ga. Under 40 cm⁻¹ the fit can be off by tens of cm⁻¹, and can hide a weak instability. A mode can be low because its atoms are heavy, so these shares needn't show which atom is held most loosely.", "The fitted force constants give no imaginary phonon.", "Its harmonic spectrum, by frozen waves, leaves it unsettled whether any mode is imaginary.", "The remaining notes are on the crystal's structure and ground state.", "In its magnetic order, a distortion strains the crystal by up to 0.3% and shifts atoms by up to 0.02 Å, which is averaged out in the structure that is given.", "The ground state's bands, in r²SCAN+rVV10, touch or overlap only slightly, and that functional can close a real gap."]}, "run_times": {"this_property": ["Drawing of randomly displaced supercells: 2 s on 4 vCPUs (AMD EPYC).", "r²SCAN+rVV10 single point, 90 runs (spin-polarised): from 26 s (42 atoms, 24 k-points) to 5.5 min (70 atoms, 36 k-points) on 16 vCPUs, summing to 2.2 h.", "phono3py and FourPhonon, phonon Boltzmann transport with three-phonon scattering and randomly sampled four-phonon processes, after a fit of force constants to given forces (7 atoms, 1,521 three-phonon q-points): 3.3 min on 16 vCPUs (Intel Xeon).", "Together these used 36 vCPU-hours."]}}